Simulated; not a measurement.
{"material": "amorphous SiO₂/largely crystalline HfO₂ with an oxide layer of W", "family": "dipole layers between amorphous silica and largely crystalline hafnia", "design": {"dopant": "W", "codopant": null, "share": 50}, "added_cations_1e14_per_cm2": {"W": 7.26}, "method": "Learned potentials made this structure. NEP89 quenched the two films, and PET-MAD relaxed them, and then, with every mass set to 25 u, melted the middle of the stack at 5000 K, held it at 3200 K for 4.5 ps, cooled it to 1400 K in 9 ps and then to 100 K, and relaxed it. r²SCAN at 500 eV (PAW, Γ point, dipole correction) then relaxed it for up to 12 steps, towards 0.12 eV/Å. Atoms tagged 0 stayed where the potentials put them, and those tagged 2 moved as one body. The undoped stacks' and crystalline oxides' values were calculated beforehand in the DFT code, with the same PAW files. A threshold shift is the vacuum step of a blank, which is the same stack with a layer of HfO₂, less this stack's.", "check_against_measurements": "This method missed its check: for six elements, differences between mean shifts were 0.32 V off, where 0.25 was allowed and predicting no change gives 0.44. That supports a large change's direction, and not its size. The other quantities are unchecked. No measured shift was compared for W.", "limits": "There is no silicon channel, gate metal or fixed charge, and the layer was put at the interface by hand. The potentials have no explicit long-range electrostatics. PET-MAD's energies favour large dipoles more than r²SCAN's do, so it probably exaggerates differences between layers. The slab's free faces can set its gap. The melt's height is fixed by an assumed volume for each oxide, which the added thickness mostly repeats.", "note": "This is one small glass. Its step scatters from glass to glass by 0.6 to 1.2 V, depending on the layer, so only the mean of many is a prediction. A state's shares are as the DFT code divides it among the atoms, and another division would give other shares.", "zero_of_the_shifts": "The blank only adds HfO₂ to HfO₂, which should shift nothing, yet its vacuum step lies 0.26 ± 0.05 V from that of the stack with no layer, for an unknown cause. So the zero of these shifts is unsure by about that much, and those from the blank were mostly more negative than the measured ones. This layer's mean shift is negative from the blank and positive from the stack with no layer, so the calculation doesn't show which way it moves a threshold.", "threshold_shift_of_all_cells_V": {"mean": -0.239, "standard_error": 0.08, "cells": 127, "mean_from_the_stack_with_no_layer": 0.022}, "r2SCAN": {"vacuum_step_hafnia_less_silica_eV": -1.933, "slab_gap_eV": 3.089, "highest_filled_state_shares": {"O": 0.97, "Si": 0.01, "Hf": 0.01, "W": 0.01}, "lowest_empty_state_shares": {"O": 0.36, "Si": 0.0, "Hf": 0.07, "W": 0.58}, "threshold_shift_V": 0.252, "largest_force_left_eV_per_angstrom": 0.113, "dopants": {"W": {"effective_coordination_number": 4.7, "oxygen_bond_angstrom": 1.845, "share_of_its_oxygens_on_Si": 0.22, "share_of_its_oxygens_on_Hf": 0.47}}, "Si_O_Si_bridges": 44, "oxygens_on_one_Si": 8, "O_O_bonds": 0}, "structure_from_the_learned_potentials": {"cell_angstrom": [10.5, 10.5, 31.0], "elements": "O O Si O O Si O Si Si O O O Si O O O O O O O O O O Si O O O O O Si Si O Si Si O O O O Si O O O O Si Si O Si Si Si O O Si Si O Si O O O Si O O O Si O Si O O Si O O O Si O O Hf O O O Hf O Hf O O O O O O Hf O O Hf O O O O O Hf O Hf O Hf O Hf O Hf Hf O Hf Hf Hf O Hf O O Hf O O Hf O Hf O Hf O O O O O O O O Hf Hf O Hf O O O O Hf O Hf O O O O O W O O O O W O O O O O O O O O O O O O W O W W W O W O O O W", "tags": "10111001000001111011110001100110010111100010001010000010110100100001101012122121121112211211112112221122221222212121212211221221111211122221121211111111111111111111111111111111", "positions_angstrom": [[6.963, 7.435, 11.544], [4.267, 9.809, 8.887], [2.974, 1.281, 11.923], [10.041, 2.173, 12.495], [1.663, 1.058, 12.883], [1.011, 0.326, 6.839], [6.202, 9.382, 6.966], [7.66, 0.053, 12.13], [4.406, 6.244, 7.308], [1.91, 1.123, 5.738], [3.037, 5.492, 7.699], [6.726, 3.792, 5.278], [10.164, 8.204, 6.727], [1.157, 6.454, 10.038], [8.67, 0.31, 13.378], [3.783, 10.425, 12.277], [8.404, 3.816, 11.377], [7.624, 4.59, 7.697], [2.303, 9.15, 10.476], [6.389, 9.72, 12.678], [3.704, 2.681, 12.29], [2.732, 1.173, 10.291], [8.337, 10.475, 7.957], [10.288, 6.881, 9.268], [7.386, 8.302, 9.005], [1.817, 3.986, 9.433], [8.422, 9.591, 11.052], [5.408, 3.419, 7.56], [9.9, 5.67, 8.262], [3.185, 8.962, 11.83], [5.843, 8.213, 12.412], [10.489, 1.35, 7.545], [3.357, 1.663, 6.265], [1.555, 5.015, 10.662], [8.288, 2.269, 6.625], [0.371, 4.517, 11.648], [2.879, 5.097, 11.593], [6.658, 2.844, 14.175], [7.983, 8.123, 10.5], [9.252, 4.658, 5.774], [2.946, 2.609, 7.546], [0.332, 9.541, 6.113], [4.511, 8.114, 11.512], [2.288, 4.052, 7.874], [7.985, 3.82, 6.306], [8.599, 2.178, 9.261], [7.664, 2.702, 10.485], [4.647, 9.438, 7.345], [2.785, 10.28, 9.415], [0.233, 6.815, 6.092], [1.908, 10.267, 8.064], [6.268, 4.406, 8.55], [8.918, 1.454, 7.863], [4.84, 5.424, 5.942], [3.356, 4.185, 12.847], [10.433, 8.205, 8.341], [2.31, 8.273, 12.961], [6.415, 3.589, 9.921], [7.622, 9.087, 7.62], [9.213, 7.104, 10.423], [4.16, 0.255, 6.492], [5.475, 5.844, 8.517], [9.68, 3.718, 12.346], [4.175, 7.852, 7.098], [10.364, 5.351, 6.73], [8.543, 8.26, 6.567], [1.026, 4.237, 6.873], [5.396, 6.073, 14.485], [5.477, 7.533, 13.828], [4.233, 2.712, 5.348], [7.21, 1.428, 11.381], [5.255, 3.833, 5.964], [8.482, 2.801, 16.196], [6.707, 0.693, 25.661], [9.77, 0.844, 20.213], [6.71, 4.192, 25.671], [1.456, 0.691, 25.662], [2.135, 7.47, 19.457], [2.751, 9.433, 25.293], [2.137, 5.952, 17.116], [2.014, 6.094, 21.624], [9.477, 2.441, 23.902], [8.623, 5.826, 20.16], [3.108, 9.748, 20.058], [5.658, 4.218, 22.028], [9.148, 7.693, 25.714], [6.755, 5.939, 23.71], [7.076, 2.394, 21.599], [0.186, 3.947, 22.045], [6.752, 9.443, 23.704], [7.037, 5.909, 21.539], [0.397, 0.792, 22.042], [0.454, 7.657, 22.042], [5.64, 7.66, 21.818], [6.756, 2.449, 23.708], [8.066, 8.894, 19.623], [1.782, 2.481, 21.613], [1.504, 5.937, 23.71], [2.754, 2.437, 25.295], [6.708, 7.694, 25.663], [7.018, 9.33, 21.582], [0.499, 5.675, 20.322], [8.003, 9.439, 25.288], [4.224, 9.435, 23.902], [0.09, 0.691, 24.188], [8.004, 2.439, 25.292], [0.5, 2.542, 20.041], [8.004, 5.94, 25.295], [2.752, 5.934, 25.297], [0.089, 7.69, 24.189], [3.897, 7.687, 25.72], [4.426, 4.102, 20.351], [3.902, 4.185, 25.722], [10.215, 7.663, 18.363], [5.338, 7.687, 24.192], [2.196, 9.032, 17.274], [4.226, 5.937, 23.909], [10.051, 2.542, 17.315], [1.455, 7.686, 25.665], [0.092, 4.19, 24.192], [6.189, 5.461, 19.694], [1.697, 9.548, 21.617], [9.148, 0.687, 25.713], [9.475, 9.441, 23.896], [8.208, 7.68, 21.802], [3.896, 0.682, 25.715], [1.506, 2.447, 23.708], [9.693, 4.076, 18.563], [2.839, 4.195, 21.823], [8.552, 2.583, 20.203], [4.106, 7.969, 20.275], [5.343, 4.189, 24.196], [0.046, 1.42, 15.285], [4.329, 0.802, 20.532], [2.942, 7.925, 21.972], [4.228, 2.439, 23.908], [1.502, 9.438, 23.706], [9.152, 4.188, 25.715], [5.338, 0.687, 24.19], [8.184, 4.212, 21.843], [9.787, 7.568, 20.353], [1.459, 4.19, 25.67], [6.942, 5.559, 14.538], [9.476, 5.94, 23.906], [1.044, 3.563, 16.425], [10.3, 6.787, 13.328], [1.419, 7.58, 17.744], [5.002, 6.238, 16.074], [2.142, 3.943, 13.917], [5.661, 0.623, 22.077], [6.79, 4.498, 16.841], [2.275, 4.647, 15.702], [8.133, 0.517, 21.463], [3.759, 3.892, 16.008], [2.934, 0.774, 21.997], [7.29, 7.035, 17.662], [3.761, 5.996, 20.527], [9.167, 4.172, 13.862], [5.733, 2.376, 20.141], [3.227, 2.424, 20.047], [5.664, 9.546, 19.926], [0.464, 7.608, 15.912], [0.354, 9.494, 14.003], [2.274, 6.309, 14.639], [0.143, 9.491, 20.295], [5.756, 5.636, 17.733], [5.041, 7.548, 18.43], [7.69, 3.907, 14.974], [6.707, 8.599, 18.38], [1.009, 7.616, 14.186], [4.41, 4.613, 18.283], [9.639, 4.213, 20.426], [6.703, 9.772, 17.162], [9.79, 0.878, 18.239], [4.578, 4.994, 13.575], [10.495, 0.742, 13.695]]}, "structure_after_r2SCAN": {"cell_angstrom": [10.5, 10.5, 31.0], "elements": "O O Si O O Si O Si Si O O O Si O O O O O O O O O O Si O O O O O Si Si O Si Si O O O O Si O O O O Si Si O Si Si Si O O Si Si O Si O O O Si O O O Si O Si O O Si O O O Si O O Hf O O O Hf O Hf O O O O O O Hf O O Hf O O O O O Hf O Hf O Hf O Hf O Hf Hf O Hf Hf Hf O Hf O O Hf O O Hf O Hf O Hf O O O O O O O O Hf Hf O Hf O O O O Hf O Hf O O O O O W O O O O W O O O O O O O O O O O O O W O W W W O W O O O W", "tags": "10111001000001111011110001100110010111100010001010000010110100100001101012122121121112211211112112221122221222212121212211221221111211122221121211111111111111111111111111111111", "positions_angstrom": [[6.997, 7.432, 11.535], [4.267, 9.809, 8.887], [3.011, 1.269, 11.88], [10.063, 2.118, 12.417], [1.707, 1.044, 12.848], [1.011, 0.326, 6.839], [6.202, 9.382, 6.966], [7.675, 0.058, 12.114], [4.406, 6.244, 7.308], [1.91, 1.123, 5.738], [3.037, 5.492, 7.699], [6.726, 3.792, 5.278], [10.164, 8.204, 6.727], [1.165, 6.45, 10.026], [8.706, 0.287, 13.357], [3.83, 10.42, 12.222], [8.434, 3.813, 11.368], [7.624, 4.59, 7.697], [2.309, 9.138, 10.468], [6.408, 9.716, 12.66], [3.77, 2.658, 12.215], [2.728, 1.164, 10.263], [8.337, 10.475, 7.957], [10.288, 6.881, 9.268], [7.386, 8.302, 9.005], [1.815, 3.969, 9.422], [8.436, 9.602, 11.032], [5.408, 3.419, 7.56], [9.9, 5.67, 8.262], [3.228, 8.955, 11.796], [5.871, 8.208, 12.384], [10.489, 1.35, 7.545], [3.357, 1.663, 6.265], [1.575, 5.009, 10.636], [8.288, 2.269, 6.625], [0.42, 4.482, 11.633], [2.923, 5.089, 11.533], [6.751, 2.782, 14.11], [8.001, 8.133, 10.489], [9.252, 4.658, 5.774], [2.946, 2.609, 7.546], [0.332, 9.541, 6.113], [4.552, 8.111, 11.467], [2.288, 4.052, 7.874], [7.985, 3.82, 6.306], [8.599, 2.178, 9.261], [7.671, 2.707, 10.483], [4.647, 9.438, 7.345], [2.785, 10.271, 9.404], [0.233, 6.815, 6.092], [1.908, 10.267, 8.064], [6.268, 4.406, 8.55], [8.918, 1.454, 7.863], [4.84, 5.424, 5.942], [3.411, 4.157, 12.763], [10.433, 8.205, 8.341], [2.398, 8.258, 12.956], [6.421, 3.593, 9.923], [7.622, 9.087, 7.62], [9.227, 7.113, 10.425], [4.16, 0.255, 6.492], [5.475, 5.844, 8.517], [9.726, 3.675, 12.309], [4.175, 7.852, 7.098], [10.364, 5.351, 6.73], [8.543, 8.26, 6.567], [1.026, 4.237, 6.873], [5.471, 6.021, 14.393], [5.514, 7.502, 13.788], [4.233, 2.712, 5.348], [7.219, 1.435, 11.385], [5.255, 3.833, 5.964], [8.56, 2.754, 16.145], [6.818, 0.58, 25.514], [9.86, 0.73, 20.08], [6.822, 4.079, 25.524], [1.567, 0.578, 25.515], [2.184, 7.398, 19.342], [2.863, 9.32, 25.146], [2.25, 5.902, 17.008], [2.108, 5.988, 21.472], [9.589, 2.328, 23.755], [8.718, 5.735, 20.031], [3.204, 9.641, 19.919], [5.754, 4.12, 21.884], [9.26, 7.58, 25.567], [6.867, 5.826, 23.563], [7.164, 2.283, 21.455], [0.288, 3.823, 21.886], [6.863, 9.33, 23.557], [7.139, 5.822, 21.405], [0.508, 0.687, 21.897], [0.568, 7.546, 21.9], [5.738, 7.551, 21.67], [6.868, 2.336, 23.561], [8.161, 8.782, 19.48], [1.883, 2.364, 21.455], [1.615, 5.824, 23.563], [2.865, 2.324, 25.148], [6.819, 7.581, 25.516], [7.114, 9.223, 21.432], [0.596, 5.565, 20.172], [8.115, 9.326, 25.141], [4.335, 9.322, 23.755], [0.201, 0.578, 24.041], [8.116, 2.326, 25.145], [0.61, 2.4, 19.873], [8.116, 5.827, 25.148], [2.864, 5.822, 25.15], [0.2, 7.577, 24.042], [4.009, 7.574, 25.573], [4.511, 4.0, 20.219], [4.013, 4.072, 25.575], [10.27, 7.551, 18.23], [5.45, 7.574, 24.045], [2.262, 8.952, 17.132], [4.338, 5.824, 23.762], [10.142, 2.411, 17.208], [1.567, 7.574, 25.518], [0.204, 4.077, 24.045], [6.284, 5.382, 19.566], [1.803, 9.434, 21.471], [9.26, 0.574, 25.566], [9.587, 9.328, 23.749], [8.312, 7.587, 21.677], [4.008, 0.569, 25.568], [1.618, 2.334, 23.561], [9.761, 3.971, 18.448], [2.935, 4.089, 21.68], [8.654, 2.472, 20.094], [4.199, 7.864, 20.128], [5.454, 4.076, 24.049], [0.122, 1.366, 15.23], [4.425, 0.697, 20.384], [3.052, 7.813, 21.828], [4.34, 2.326, 23.761], [1.614, 9.325, 23.559], [9.263, 4.075, 25.568], [5.449, 0.574, 24.043], [8.277, 4.114, 21.703], [9.894, 7.467, 20.21], [1.571, 4.077, 25.523], [7.012, 5.497, 14.424], [9.588, 5.827, 23.759], [1.126, 3.508, 16.367], [10.354, 6.755, 13.202], [1.486, 7.504, 17.616], [5.067, 6.163, 15.982], [2.202, 3.874, 13.827], [5.758, 0.514, 21.926], [6.869, 4.432, 16.727], [2.342, 4.569, 15.601], [8.228, 0.401, 21.331], [3.823, 3.806, 15.899], [3.046, 0.663, 21.854], [7.39, 6.952, 17.493], [3.824, 5.893, 20.348], [9.267, 4.128, 13.839], [5.831, 2.278, 20.002], [3.323, 2.318, 19.907], [5.765, 9.436, 19.77], [0.486, 7.505, 15.815], [0.39, 9.447, 13.924], [2.301, 6.23, 14.527], [0.24, 9.381, 20.168], [5.821, 5.554, 17.628], [5.14, 7.451, 18.29], [7.766, 3.854, 14.915], [6.82, 8.502, 18.22], [1.05, 7.556, 14.099], [4.507, 4.483, 18.152], [9.721, 4.124, 20.285], [6.841, 9.689, 17.013], [9.828, 0.748, 18.114], [4.633, 4.953, 13.496], [10.538, 0.7, 13.632]]}, "run_times": ["melt and quench of 2 cells with the learned potential PET-MAD, 64 runs (176 atoms): 2,266 to 5,828 s each on 4 vCPUs (AMD EPYC, Intel Xeon).", "r²SCAN relaxation, 126 runs (176 atoms): 113 to 816 s each on 16 vCPUs (AMD EPYC, Intel Xeon).", "HSE06 single point, 4 runs (176 atoms): 574 to 992 s each on 16 vCPUs (AMD EPYC, Intel Xeon).", "r²SCAN relaxation (176 atoms): 554 s on 16 vCPUs (AMD EPYC)."]}